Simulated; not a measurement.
{"formula": "HfZr2Fe", "space_group": "C2/m", "property": "altermagnetism and spin splitting", "method": {"name": "r²SCAN", "program": "dft", "known_error": "Its classing of a given order agreed with a second analysis for all 137 antiferromagnets in our tests, so it is as sure as the calculated order and structure."}, "notes": ["These values belong to the calculated collinear order, which may well not be the real one, and another order would have others.", "The values leave out spin–orbit coupling.", "The remaining notes are on the crystal's structure and ground state.", "r²SCAN puts the magnetic metals Cr, Fe and Co too low in energy beside many of their compounds, so one that has been made can seem unstable, most of all where that element is among its competing phases.", "r²SCAN can give a metal moments that are too large, or that the real one lacks, and can choose the wrong order."], "caution": "The crystal's structure or ground state is in some doubt; see the notes after the results.", "values": {"is_altermagnet": false, "largest_spin_moment_within_a_sphere_μB": 1.63}, "structure": {"cell": {"a": 10.938, "b": 3.274, "c": 8.886, "beta": 91.83}, "sites": [["Hf", "4i", 0.0726, 0, 0.2587], ["Zr", "4i", 0.3614, 0, 0.4369], ["Zr", "4i", 0.3676, 0, 0.0529], ["Fe", "4i", 0.2366, 0, 0.7628]], "relaxed_in": "r²SCAN", "starting_structure": "a calculated one from the Alexandria database"}, "ground_state": {"method": "r²SCAN", "program": "dft", "energy_above_hull_meV_per_atom": 111, "magnetic_order": "antiferromagnetic"}, "notes_on_the_results": {"notes": ["In the calculated order, spins are parallel out to 3.27 Å, and opposed in all of the Fe–Fe pairs at 4.52 Å and in none at 4.97 Å. The real crystal's pattern can be another.", "It isn't an altermagnet, since a translation takes one spin's atoms to the other's, which makes the two spins' bands the same at every k-point. None of the orders that were searched is one.", "The remaining notes are on the crystal's structure and ground state.", "The crystal's relaxation began in space group Cmcm with 8 atoms in the primitive cell, and didn't keep that symmetry.", "Against the structure on which the magnetic orders were first compared, the lowest one's relaxation strains the crystal by up to 1.7% and shifts atoms by up to 0.12 Å."]}}